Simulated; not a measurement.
{"formula": "RbLiPaCl6", "space_group": "P-31c", "property": "magnetic ground state among collinear orders", "method": {"name": "r²SCAN+rVV10", "program": "dft", "known_error": "On compounds of Ce, Yb and the actinides in our tests, it told rightly whether a magnet has a net moment or is an antiferromagnet in 29 of 41, and gave moments to 30 of 43 that have no magnetic order. Its competing phases and elements may have used any of our builds. Put on one zero, their energies agreed within 0.13 meV per atom in nine of ten, but about one magnetic run in fifty ended in another state."}, "notes": ["The moments are spins alone, and a site's is that within a sphere whose radius is about 0.4 of its atom's shortest bond.", "The values with spin–orbit coupling rest on a further run, with no atom moved and the spins started along c. All the others leave it out.", "Few compounds of Pa have been made, so a missing competing phase is likelier than usual.", "A partly filled 5f shell has several states in r²SCAN, and a calculation can end in one that is up to 0.1 eV per atom above the lowest, with another gap and another ranking of the magnetic orders.", "The moments on protactinium are the spins alone, without the orbital moment, which opposes the spin and is usually as large or larger. The real moments on protactinium, and their order, may be quite different, or they may vanish.", "r²SCAN puts the filled 5f levels of protactinium too high and the empty ones too low, so the real gap may be much wider than r²SCAN's, as it was by 1.5 to 2 eV in our tests of three dioxides.", "With spin–orbit coupling a gap in r²SCAN+rVV10 is usually too narrow, so it needn't be nearer the real one than the gap without."], "caution": "Some of these results are doubtful; see the notes after them.", "structure": {"cell": {"a": 6.743, "c": 14.325}, "sites": [["Rb", "2b", 0, 0, 0], ["Li", "2c", "1/3", "2/3", 0.25], ["Pa", "2d", "2/3", "1/3", 0.25], ["Cl", "12i", 0.0082, 0.3714, 0.1451]], "relaxed_in": "r²SCAN+rVV10", "starting_structure": "a calculated one from the Alexandria database"}, "values": {"magnetic_order": "ferromagnetic", "kind_of_order_is_decided_in_this_method": false, "net_moment_μB_per_formula_unit": 1.0, "magnetisation_T": 0.041, "site_moments_μB": {"Pa": 0.93}, "with_spin_orbit": {"sizes_of_spin_moments_μB": {"Pa": 0.86}, "net_spin_moment_μB_per_formula_unit": 0.93}, "without_it_on_the_same_k_points": {"sizes_of_spin_moments_μB": {"Pa": 0.93}, "net_spin_moment_μB_per_formula_unit": 1.0}, "list_of_orders": [{"order": "parallel spins", "energy_meV_per_magnetic_atom": 0}, {"order": "spins opposed in none of the Pa–Pa pairs at 6.74 Å and half at 8.15 Å", "energy_meV_per_magnetic_atom": 0.0}, {"order": "spins opposed in none of the Pa–Pa pairs at 6.74 Å and all at 8.15 Å", "energy_meV_per_magnetic_atom": 0.0}, {"order": "spins opposed in 2/3 of the Pa–Pa pairs at 6.74 Å and 1/3 at 8.15 Å", "energy_meV_per_magnetic_atom": 0.1}]}, "ground_state": {"method": "r²SCAN+rVV10", "program": "dft", "energy_above_hull_meV_per_atom": 22}, "notes_on_the_results": {"notes": ["By their coarse meshes of k-points, the list's energies can be several meV off.", "The lowest orders that were compared lie within 1 meV per magnetic atom of each other, so in this method the crystal would order only below about 10 K, if at all, unless other pairs of spins couple more strongly.", "The magnetic order is undecided, since the lowest states are too close to rank with confidence. One of them has opposed spins and no net moment, and the values are for another.", "This is the lowest state found from seven collinear starts. The list's distances and energies, per Pa, are from rougher runs with fewer k-points, on the structure relaxed from parallel spins. The list leaves out further states, from +0.1 up."]}}